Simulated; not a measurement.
{"formula": "Zn2(O2)F4", "space_group": "Cm", "property": "effective masses", "method": {"name": "r²SCAN+rVV10 without spin–orbit coupling or phonons, as the bare bands' conductivity masses, averaged over each edge's carriers at 300 K", "program": "The DFT code and BoltzTraP2 26.3.1"}, "notes": ["The layers lie in the ab plane.", "A carrier's mass is the harmonic mean over directions.", "The distance to the next band is the least at one k-point, among the states within 0.1 eV of the edge.", "The masses are averaged over magnetic domains.", "The moments are held in their order, which a real crystal may have lost at 300 K. Another order, even of nearly the same energy, can halve or double a heavy mass.", "Values are capped at 50 mₑ. A heavier mass is only rough, and the interpolation's noise can make it far too light.", "The remaining notes are on the crystal's structure and ground state.", "Where the moments lie on non-metals, the gap in r²SCAN+rVV10 can be far narrower than a hybrid functional's.", "r²SCAN+rVV10 can choose the wrong magnetic order, or give one to a crystal that really has none."], "caution": "Some of these results are doubtful; see the notes after them.", "structure": {"cell": {"a": 5.405, "b": 3.111, "c": 12.147, "beta": 97.93}, "sites": [["Zn", "2a", 0, 0, 0], ["Zn", "2a", 0.2264, 0, 0.6577], ["O", "2a", 0.4181, 0, 0.2794], ["O", "2a", 0.4827, 0, 0.3781], ["F", "2a", 0.3085, 0, 0.9202], ["F", "2a", 0.5843, 0, 0.7371], ["F", "2a", 0.6915, 0, 0.0799], ["F", "2a", 0.8682, 0, 0.5775]], "relaxed_in": "r²SCAN+rVV10", "starting_structure": "a calculated one from the Alexandria database"}, "values": {"electron_mass_mₑ": 5.9, "electron_masses_by_direction_mₑ": {"along a": 2.9, "along b": 6.4, "normal to the ab plane": "over 50"}, "electron_mass_within_layers_mₑ": 3.9, "electron_density_of_states_mass_mₑ": 6.8, "effective_density_of_conduction_states_at_300_K_per_cm3": 4.4e+20, "distance_to_the_next_conduction_band_of_its_spin_eV": 0.33, "hole_mass_mₑ": 9.2, "hole_masses_by_direction_mₑ": {"along a": 4.1, "along b": 12, "normal to the ab plane": "over 50"}, "hole_mass_within_layers_mₑ": 6.2, "hole_density_of_states_mass_mₑ": 12, "effective_density_of_valence_states_at_300_K_per_cm3": 1.1e+21, "distance_to_the_next_valence_band_of_its_spin_eV": 0.18}, "ground_state": {"method": "r²SCAN+rVV10", "program": "dft", "energy_above_hull_meV_per_atom": 73, "magnetic_order": "antiferromagnetic"}, "notes_on_the_results": {"notes": ["Electrons: 2.85 mₑ along a, 6.37 along b and over 100000 normal to the ab plane, with a harmonic mean of 5.91. Within the layers the mass runs from 2.85 mₑ along a to 6.37 along b, with a harmonic mean of 3.94. Their density-of-states mass, with all bands and valleys, is 6.76 mₑ. At the edge's own wavevector, the next band of its spin lies 0.44 eV higher. Among the states within 0.1 eV of the edge, that vertical distance falls to about 0.33 eV.", "Holes: 4.10 mₑ along a, 12.2 along b and over 100000 normal to the ab plane, with a harmonic mean of 9.22. Within the layers the mass runs from 4.10 mₑ along a to 12.2 along b, with a harmonic mean of 6.15. Their density-of-states mass, with all bands and valleys, is 12.4 mₑ. At the edge's own wavevector, the next band of its spin lies 0.29 eV lower. Among the states within 0.1 eV of the edge, that vertical distance falls to about 0.18 eV.", "The gap of these bands, 2.67 eV, is well under HSE06's, 4.55, so their edges may be other states than the real ones, or have other shapes.", "The magnetic cell is twice as large as the crystal's primitive cell. That folds the bands, so the next band can be the same one, brought from another wavevector.", "The remaining notes are on the crystal's structure and ground state.", "In its magnetic order, a distortion strains the crystal by up to 0.4% and shifts atoms by up to 0.08 Å, which is averaged out in the structure that is given."], "on_the_method": {"known_error": "We have no test on magnets or on bands as narrow as its electrons' and holes', whose masses depend strongly on the functional, and whose real carriers often hop as small polarons."}}, "run_times": {"this_property": ["r²SCAN+rVV10 single point with band energies, 5 runs (16 atoms, 216 k-points, spin-polarised): from 29 s (bands at 133 k-points) to 96 s (bands at 320 k-points) on 16 vCPUs, summing to 3.7 min.", "BoltzTraP2, band interpolation and Boltzmann transport (16 atoms, 8 bands, 387 irreducible k-points): 6 s on 4 vCPUs (AMD EPYC).", "Together these used 60 vCPU-minutes."]}}